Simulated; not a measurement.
{"formula": "Ag5IO6", "space_group": "R-3c", "property": "the gap in a hybrid made for molecules, with unscreened exchange at long range", "method": {"name": "a long-range corrected hybrid, starting from the crystal as relaxed in r²SCAN", "program": "dft", "settings": {"hybrid": "LC-wPBE"}, "run_in": "LC-ωPBE", "as_run": ["The DFT code calculated the crystal as relaxed in r²SCAN, with no atom moved, in LC-ωPBE, which has no exact exchange at short range and 100% at long range, on PBE."], "in_general": "CAM-B3LYP (Yanai et al., 2004) and LC-ωPBE (Vydrov and Scuseria, 2006) lack a crystal's screening. Spin–orbit coupling and zero-point motion are left out. Allowing for those, in our tests CAM-B3LYP's gaps were 1 to 3 eV too wide in semiconductors and main-group oxides, and LC-ωPBE's 4 to 5, reaching 5 and 7 with partly filled d shells. CAM-B3LYP was within about 1 eV in alkali halides and alkaline-earth fluorides. The DFT code gives the levels and the moments. Our own scripts find the band edges, taking levels between the k-mesh's points from a like hybrid of shorter range."}, "notes": ["The DFT code calculated the crystal as relaxed in r²SCAN, with no atom moved, in LC-ωPBE, which has no exact exchange at short range and 100% at long range, on PBE."], "values": {"band_gap_by_LC-ωPBE_in_eV": 6.26}, "structure": {"cell": {"a": 5.9, "c": 32.557}, "sites": [["Ag", "12c", 0, 0, 0.1486], ["Ag", "18e", 0.2962, 0, 0.25], ["I", "6b", 0, 0, 0], ["O", "36f", 0.051, 0.2873, 0.4666]], "relaxed_in": "r²SCAN", "starting_structure": "a measured one from the Crystallography Open Database"}, "notes_on_the_results": {"notes": ["Band gap (LC-ωPBE): 6.26 eV, indirect, from a point near k = (0.01, 0.33, 0.09) to Γ. The least direct gap is 6.36 eV, at Γ. r²SCAN's own gap is 0.31 eV, from the zone-boundary point k = (0, 0.5, 1) to Γ, and its least direct gap is 0.37 eV. Here k is in the reciprocal axes of the conventional cell."]}, "run_times": {"this_calculation": ["LC-ωPBE single point (24 atoms, 49 k-points): 80 s on 16 vCPUs (AMD EPYC).", "The DFT code, double-range-separated hybrid single point with band energies (24 atoms, 49 k-points, bands at 4 k-points): 5.3 min on 16 vCPUs (AMD EPYC).", "Together these used 1.8 vCPU-hours."]}}